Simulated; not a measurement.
{"formula": "LaNi2GaP", "space_group": "P4/nmm", "property": "relaxed structure and formation energy", "method": {"name": "r²SCAN", "program": "dft", "known_error": "On compounds other than oxides and halides in our tests, it missed measured formation enthalpies by 0.06 eV per atom and volumes by 1.6% on average. Its competing phases and elements may have used any of our builds. Put on one zero, their energies agreed within 0.13 meV per atom in nine of ten, but about one magnetic run in fifty ended in another state."}, "notes": ["A learned potential took the relaxation's first steps, and DFT finished it. No distortion of lower symmetry was looked for, except any that an order of spins or orbitals brings, so the crystal may be unstable against one.", "The hull is built from a list of measured and predicted phases of these elements, in the same method. Most of those were relaxed by a learned potential and then loosely by DFT, which in a few left the potential's cell as it was.", "In our tests the cohesive energies of 22 transition metals missed by 0.4 eV per atom on average, and a compound carries its elements' errors in proportion.", "The states at the Fermi level are averaged over about 0.1 eV.", "A label such as Ni1 counts that element's sites, in the structure's order.", "Our list of phases has no other structure of this formula, so none was compared."], "values": {"formation_energy_eV_per_atom": -0.892, "energy_above_hull_meV_per_atom": 41, "cohesive_energy_eV_per_atom": 4.78, "band_gap_eV": 0.0, "states_at_fermi_level_per_eV_per_atom": 0.57, "unenhanced_sommerfeld_coefficient_mJ_per_K2_per_mol_of_atoms": 1.34, "density_g_per_cm3": 7.35, "volume_Å3_per_atom": 16.12, "magnetic_order": "none", "dimensions_of_bonding": 3, "is_polar": false, "nearest_neighbours_Å": {"Ni–P": 2.26, "Ni–Ga": 2.47, "La–Ni": 3.08}, "neighbours": {"La": "8 Ni (4 at 3.08 and 4 at 3.11 Å), 4 P at 3.09 Å and 4 Ga at 3.26 Å [1 more P at 3.50 Å]", "Ni1": "4 P at 2.36 Å, 4 Ni at 2.88 Å and 4 La at 3.08 Å [NiP₄ tetrahedron, angles 105 to 119°]", "Ni2": "1 P at 2.26 Å, 4 Ga at 2.47 Å and 4 La at 3.11 Å", "Ga": "4 Ni at 2.47 Å, 4 Ga at 2.88 Å and 4 La at 3.26 Å [distorted cuboctahedron]", "P": "5 Ni (1 at 2.26 and 4 at 2.36 Å) and 4 La at 3.09 Å"}, "lowest_mixture_of_other_formulas": [{"formula": "Ni13Ga9", "space_group": "C2/m", "share_of_atoms": 0.489, "formation_energy_eV_per_atom": -0.376, "structure_is_from": "the Materials Project"}, {"formula": "LaNiP", "space_group": "P6_3/mmc", "share_of_atoms": 0.333, "formation_energy_eV_per_atom": -1.277}, {"formula": "LaP", "space_group": "Fm-3m", "share_of_atoms": 0.178, "formation_energy_eV_per_atom": -1.823, "structure_is_from": "the Materials Project"}], "energy_above_that_mixture_meV_per_atom": 41}, "structure": {"origin_choice": 2, "cell": {"a": 4.078, "c": 9.692}, "sites": [["La", "2c", 0.25, 0.25, 0.238], ["Ni", "2a", 0.75, 0.25, 0], ["Ni", "2c", 0.25, 0.25, 0.6429], ["Ga", "2b", 0.75, 0.25, 0.5], ["P", "2c", 0.25, 0.25, 0.8766]], "relaxed_in": "r²SCAN", "before_relaxation": {"source": "a calculated one from the Open Quantum Materials Database", "space_group": "P4/nmm", "origin_choice": 2, "cell": {"a": 4.098, "c": 9.721}, "sites": [["La", "2c", 0.25, 0.25, 0.2363], ["Ni", "2a", 0.75, 0.25, 0], ["Ni", "2c", 0.25, 0.25, 0.6432], ["Ga", "2b", 0.75, 0.25, 0.5], ["P", "2c", 0.25, 0.25, 0.8758]]}}, "notes_on_the_results": {"notes": ["Through its 4 P, La shares edges with 4 La and 4 Ni, and corners with 4 La (La–P–La 138°) and 12 Ni. Through its 4 P, Ni1 shares edges with 4 La and 4 Ni, and corners with 8 La and 8 Ni (Ni–P–Ni 119 to 120°). Through its 1 P, Ni2 shares corners with 4 La and 4 Ni (Ni–P–Ni 120°). That count leaves out Ga.", "The formation energy is relative to double hcp La, ferromagnetic fcc Ni, α-Ga and black P (measured enthalpies usually start from red P or else from white P, which lies higher).", "No lower state came from starting with parallel or opposed spins."]}, "run_times": {"relaxation_and_ground_state": ["The learned potential PET-OMat, first guess at the structure, which DFT may not use (10 atoms): 8 s on 4 vCPUs (AMD EPYC).", "r²SCAN single point, 10 runs: from 8 s (10 atoms, 196 k-points, light settings) to 34 s (20 atoms, 98 k-points, spin-polarised, light settings) on 4 vCPUs (AMD EPYC), summing to 2.6 min.", "r²SCAN single point, 2 runs (20 atoms, spin-polarised, light settings): 17 s (100 k-points) and 22 s (108 k-points) on 16 vCPUs (AMD EPYC).", "r²SCAN relaxation (10 atoms, 256 k-points, 6 steps): 11 s on 16 vCPUs (AMD EPYC).", "r²SCAN single point with band energies (10 atoms, 294 k-points, bands at 148 k-points): 9 s on 16 vCPUs (AMD EPYC).", "Together these used 27 vCPU-minutes."]}}